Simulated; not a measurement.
{"formula": "BaBiBS4", "space_group": "C2/m", "property": "infrared spectrum", "method": {"name": "r²SCAN, from the harmonic vibrations at Γ and the Born charges", "program": "dft", "known_error": "In our tests of r²SCAN on 200 measured infrared and Raman lines of 41 crystals, half of the frequencies were within 1.6% and nine in ten within 7%, soft ones worst, but no intensity was compared with a measurement."}, "notes": ["By symmetry, the optical modes are 13Ag + 8Bg, seen in Raman spectra alone; and 7Au + 11Bu, seen in infrared spectra alone.", "The lines are at their harmonic, transverse frequencies, and a negative one is imaginary. Stability away from Γ wasn't calculated. Intensities are areas, averaged over directions and for a mole of the formula as it's written. A relative one has the largest as 100, and is null where symmetry forbids the line. Brackets give the direction of the field that is absorbed. Only the main shares of the kinetic energy are given. A line with no motion named may still stretch bonds.", "The values leave out spin–orbit coupling.", "The remaining notes are on the crystal's structure and ground state.", "Without spin–orbit coupling, the gap in r²SCAN of a compound of Pb, Bi or Po can be far wider than the real one, as it is in PbTe and Bi₂Te₃.", "With spin–orbit coupling a gap in r²SCAN is usually too narrow, so it needn't be nearer the real one than the gap without."], "caution": "Some of these results are doubtful; see the notes after them.", "structure": {"cell": {"a": 15.172, "b": 6.268, "c": 7.675, "beta": 101.29}, "sites": [["Ba", "4i", 0.1806, 0, 0.1902], ["Bi", "4i", 0.4516, 0, 0.2419], ["B", "4i", 0.1041, 0, 0.6558], ["S", "4i", 0.0348, 0, 0.8199], ["S", "4i", 0.3397, 0, 0.9545], ["S", "8j", 0.1395, 0.2478, 0.5707]], "relaxed_in": "r²SCAN", "starting_structure": "a measured one from the Crystallography Open Database"}, "values": {"infrared_active_lines": 18, "strongest_line_cm-1": null, "as_calculated_for_the_unstable_structure": {"strongest_line_cm-1": 866, "its_intensity_km_per_mol": 1042, "total_intensity_km_per_mol": 2992, "highest_polar_longitudinal_frequency_cm-1": 916, "lines": [{"frequency_cm-1": -24, "symmetry": "Bg", "relative_intensity": null, "raman_active": true, "kinetic_energy": "Bi 85%"}, {"frequency_cm-1": 2, "symmetry": "Au (∥ b)", "relative_intensity": 36, "raman_active": false, "kinetic_energy": "Bi 48%, S 40%"}, {"frequency_cm-1": 44, "symmetry": "Bg", "relative_intensity": null, "raman_active": true, "kinetic_energy": "S 86%", "motion": "shifts BS₃ groups"}, {"frequency_cm-1": 51, "symmetry": "Ag", "relative_intensity": null, "raman_active": true, "kinetic_energy": "Bi 71%"}, {"frequency_cm-1": 57, "symmetry": "Ag", "relative_intensity": null, "raman_active": true, "kinetic_energy": "Bi 51%, Ba 38%"}, {"frequency_cm-1": 60, "symmetry": "Bu (⊥ b)", "relative_intensity": 0, "raman_active": false, "kinetic_energy": "Ba 44%, Bi 37%, S 17%"}, {"frequency_cm-1": 62, "symmetry": "Bg", "relative_intensity": null, "raman_active": true, "kinetic_energy": "Ba 97%"}, {"frequency_cm-1": 64, "symmetry": "Au (∥ b)", "relative_intensity": 20, "raman_active": false, "kinetic_energy": "Ba 50%, S 44%"}, {"frequency_cm-1": 79, "symmetry": "Ag", "relative_intensity": null, "raman_active": true, "kinetic_energy": "Ba 68%, Bi 26%"}, {"frequency_cm-1": 86, "symmetry": "Ag", "relative_intensity": null, "raman_active": true, "kinetic_energy": "Ba 58%, S 25%, Bi 17%"}, {"frequency_cm-1": 95, "symmetry": "Bu (⊥ b)", "relative_intensity": 5, "raman_active": false, "kinetic_energy": "Ba 63%, Bi 28%"}, {"frequency_cm-1": 107, "symmetry": "Bu (⊥ b)", "relative_intensity": 12, "raman_active": false, "kinetic_energy": "S 69%, Ba 26%"}, {"frequency_cm-1": 109, "symmetry": "Ag", "relative_intensity": null, "raman_active": true, "kinetic_energy": "S 73%, Ba 20%"}, {"frequency_cm-1": 123, "symmetry": "Bg", "relative_intensity": null, "raman_active": true, "kinetic_energy": "S 99%", "motion": "turns BS₃ groups"}, {"frequency_cm-1": 125, "symmetry": "Au (∥ b)", "relative_intensity": 3, "raman_active": false, "kinetic_energy": "S 92%", "motion": "turns BS₃ groups"}, {"frequency_cm-1": 132, "symmetry": "Bu (⊥ b)", "relative_intensity": 6, "raman_active": false, "kinetic_energy": "S 77%"}, {"frequency_cm-1": 138, "symmetry": "Bu (⊥ b)", "relative_intensity": 20, "raman_active": false, "kinetic_energy": "S 67%, Bi 23%"}, {"frequency_cm-1": 144, "symmetry": "Ag", "relative_intensity": null, "raman_active": true, "kinetic_energy": "S 95%"}, {"frequency_cm-1": 161, "symmetry": "Ag", "relative_intensity": null, "raman_active": true, "kinetic_energy": "S 86%", "motion": "shifts BS₃ groups"}, {"frequency_cm-1": 168, "symmetry": "Au (∥ b)", "relative_intensity": 4, "raman_active": false, "kinetic_energy": "S 97%"}, {"frequency_cm-1": 169, "symmetry": "Bu (⊥ b)", "relative_intensity": 1, "raman_active": false, "kinetic_energy": "S 93%", "motion": "turns BS₃ groups"}, {"frequency_cm-1": 174, "symmetry": "Bg", "relative_intensity": null, "raman_active": true, "kinetic_energy": "S 96%"}, {"frequency_cm-1": 176, "symmetry": "Ag", "relative_intensity": null, "raman_active": true, "kinetic_energy": "S 77%", "motion": "shifts BS₃ groups"}, {"frequency_cm-1": 204, "symmetry": "Bg", "relative_intensity": null, "raman_active": true, "kinetic_energy": "S 93%", "motion": "turns BS₃ groups"}, {"frequency_cm-1": 204, "symmetry": "Au (∥ b)", "relative_intensity": 11, "raman_active": false, "kinetic_energy": "S 93%", "motion": "turns BS₃ groups"}, {"frequency_cm-1": 271, "symmetry": "Au (∥ b)", "relative_intensity": 13, "raman_active": false, "kinetic_energy": "S 93%", "motion": "bends BS₃ groups"}, {"frequency_cm-1": 272, "symmetry": "Bg", "relative_intensity": null, "raman_active": true, "kinetic_energy": "S 94%", "motion": "bends BS₃ groups"}, {"frequency_cm-1": 301, "symmetry": "Bu (⊥ b)", "relative_intensity": 22, "raman_active": false, "kinetic_energy": "S 91%", "motion": "stretches Bi–S"}, {"frequency_cm-1": 303, "symmetry": "Ag", "relative_intensity": null, "raman_active": true, "kinetic_energy": "S 88%", "motion": "stretches Bi–S"}, {"frequency_cm-1": 329, "symmetry": "Bu (⊥ b)", "relative_intensity": 3, "raman_active": false, "kinetic_energy": "S 95%", "motion": "bends BS₃ groups"}, {"frequency_cm-1": 332, "symmetry": "Ag", "relative_intensity": null, "raman_active": true, "kinetic_energy": "S 95%", "motion": "bends BS₃ groups"}, {"frequency_cm-1": 433, "symmetry": "Bu (⊥ b)", "relative_intensity": 0, "raman_active": false, "kinetic_energy": "B 87%", "motion": "bends BS₃ groups"}, {"frequency_cm-1": 443, "symmetry": "Ag", "relative_intensity": null, "raman_active": true, "kinetic_energy": "B 87%", "motion": "bends BS₃ groups"}, {"frequency_cm-1": 472, "symmetry": "Bu (⊥ b)", "relative_intensity": 0, "raman_active": false, "kinetic_energy": "S 100%", "motion": "stretches B–S symmetrically"}, {"frequency_cm-1": 479, "symmetry": "Ag", "relative_intensity": null, "raman_active": true, "kinetic_energy": "S 100%", "motion": "stretches B–S symmetrically"}, {"frequency_cm-1": 866, "symmetry": "Au (∥ b)", "relative_intensity": 100, "raman_active": false, "kinetic_energy": "B 86%", "motion": "stretches B–S antisymmetrically"}, {"frequency_cm-1": 867, "symmetry": "Bg", "relative_intensity": null, "raman_active": true, "kinetic_energy": "B 86%", "motion": "stretches B–S antisymmetrically"}, {"frequency_cm-1": 905, "symmetry": "Ag", "relative_intensity": null, "raman_active": true, "kinetic_energy": "B 83%, S 17%", "motion": "stretches B–S antisymmetrically"}, {"frequency_cm-1": 906, "symmetry": "Bu (⊥ b)", "relative_intensity": 29, "raman_active": false, "kinetic_energy": "B 84%, S 16%", "motion": "stretches B–S antisymmetrically"}]}}, "ground_state": {"method": "r²SCAN", "program": "dft", "energy_above_hull_meV_per_atom": 0, "magnetic_order": "none"}, "notes_on_the_results": {"notes": ["No line or strength counts as a value, since the structure is unstable.", "The Born charges, as means over directions and each element's atoms, are 2.83 for Ba, 3.65 for Bi, 1.39 for B and −1.96 for S.", "An imaginary frequency means that in r²SCAN the crystal would distort along that vibration. Moving the atoms along the vibration at 24i cm⁻¹ would lower the space group to P-1.", "The polar mode at 2 cm⁻¹ is so soft that a small error in the forces would move it far."]}, "run_times": {"this_property": ["r²SCAN DFPT Γ-point phonons, permittivity and Born charges with their ground state (14 atoms, 48 k-points, 48-point k-mesh for the field's response in a reduced basis): 4.5 min on 16 vCPUs (AMD EPYC)."]}}